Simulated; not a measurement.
{"formula": "Gd2Ge2O7", "space_group": "P4_12_12", "property": "phonon spectrum", "method": {"name": "harmonic phonons by finite displacements in r²SCAN", "program": "The DFT code for the forces and phonopy 4.13 for the interpolation, with our own scripts for the force constants and sums", "known_error": "In our tests of r²SCAN on magnetic insulators, mostly with a U, the highest optical frequency at Γ, without any longitudinal shift, was typically 1% from the measured one and at worst 35% (17 crystals), and the entropy, which lacks the spins' part, up to 22% too low (4)."}, "notes": ["The force constants are from frozen waves at 6 distinct wavevectors, on a superlattice that is at least 13 Å across.", "The LO–TO splitting is from Born charges and ε∞ found by perturbation theory with PBEsol, on the crystal as relaxed in PBEsol, so the longitudinal modes and the highest frequency are less sure than the rest.", "The optical frequencies at Γ are without the shift of the longitudinal modes.", "The sums over the modes are given whether or not the crystal survives to each temperature, and leave out anharmonicity, thermal expansion and the spins' part.", "An instability between the calculated wavevectors could be missed, as could a weak one to a uniform strain.", "The Debye temperature is that of a Debye spectrum with the same mean frequency, and can lie far from the usual one, which rests on the sound waves.", "The dispersion's lines are in the reciprocal axes of the conventional cell, and run from Γ up to the wave that doubles the primitive cell. A point with * is interpolated, which is least sure for the lowest branches, and can make a real mode imaginary. At ζ = 0 the longitudinal modes have their shift for that direction. Only the lowest and the highest modes are listed, and … stands for the rest.", "The remaining notes are on the crystal's structure and ground state.", "The gap in r²SCAN is typically 20 to 30% too narrow, by our tests.", "r²SCAN can choose the wrong magnetic order, or give one to a crystal that really has none."], "caution": "The crystal's structure or ground state is in some doubt; see the notes after the results.", "structure": {"cell": {"a": 6.889, "c": 12.548}, "sites": [["Gd", "8b", 0.1227, 0.3501, 0.1152], ["Ge", "8b", 0.0985, 0.1549, 0.629], ["O", "4a", 0.8038, 0.8038, 0], ["O", "8b", 0.0276, 0.0756, 0.8752], ["O", "8b", 0.0607, 0.6615, 0.1777], ["O", "8b", 0.143, 0.3105, 0.2959]], "relaxed_in": "r²SCAN", "starting_structure": "a calculated one from the Open Quantum Materials Database"}, "values": {"has_imaginary_modes": false, "highest_frequency_cm-1": 881, "optical_frequencies_at_gamma_cm-1": [50, 52, 63, 64, 73, 73, 86, 88, 88, 98, 104, 104, 109, 109, 113, 114, 114, 116, 128, 132, 132, 137, 137, 139, 143, 143, 146, 153, 161, 161, 161, 163, 168, 169, 184, 186, 186, 191, 194, 194, 194, 196, 204, 220, 220, 221, 222, 226, 228, 232, 232, 239, 239, 242, 253, 253, 256, 258, 267, 267, 275, 275, 278, 285, 285, 295, 306, 306, 314, 335, 338, 338, 347, 349, 358, 367, 369, 369, 370, 385, 385, 409, 409, 409, 414, 424, 427, 432, 432, 432, 434, 460, 460, 462, 464, 464, 489, 507, 513, 513, 521, 661, 667, 668, 668, 689, 692, 692, 694, 731, 745, 753, 753, 769, 774, 788, 788, 796, 796, 815, 815, 816, 834, 834, 834, 859, 864, 875, 875], "highest_longitudinal_frequency_at_gamma_cm-1": 880, "frequencies_at_zone_boundary_cm-1": {"Z": [31, 31, 31, 31, 71, 71, 76, 76, 81, 81, 88, 88, 91, 91, 104, 104, 107, 107, 114, 114, 122, 122, 127, 127, 135, 135, 143, 143, 153, 153, 157, 157, 162, 162, 163, 163, 179, 179, 188, 188, 192, 192, 200, 200, 208, 208, 221, 221, 227, 227, 228, 228, 233, 233, 235, 235, 243, 243, 256, 256, 261, 261, 272, 272, 278, 278, 285, 285, 300, 300, 312, 312, 338, 338, 343, 343, 360, 360, 372, 372, 373, 373, 389, 389, 408, 408, 417, 417, 431, 431, 431, 431, 435, 435, 457, 457, 482, 482, 488, 488, 509, 509, 518, 518, 663, 663, 669, 669, 687, 687, 704, 704, 737, 737, 764, 764, 778, 778, 790, 790, 804, 804, 808, 808, 827, 827, 836, 836, 868, 868, 881, 881], "X": [54, 54, 58, 58, 71, 71, 78, 78, 96, 96, 101, 101, 104, 104, 107, 107, 117, 117, 126, 126, 130, 130, 136, 136, 137, 137, 148, 148, 153, 153, 155, 155, 159, 159, 165, 165, 174, 174, 187, 187, 194, 194, 198, 198, 204, 204, 209, 209, 222, 222, 224, 224, 233, 233, 236, 236, 243, 243, 252, 252, 264, 264, 267, 267, 286, 286, 298, 298, 312, 312, 322, 322, 329, 329, 334, 334, 359, 359, 363, 363, 380, 380, 389, 389, 406, 406, 407, 407, 416, 416, 428, 428, 441, 441, 454, 454, 457, 457, 481, 481, 520, 520, 529, 529, 666, 666, 687, 687, 697, 697, 718, 718, 744, 744, 753, 753, 774, 774, 790, 790, 793, 793, 812, 812, 826, 826, 853, 853, 863, 863, 875, 875], "R": [57, 57, 71, 71, 78, 78, 81, 81, 85, 85, 90, 90, 104, 104, 109, 109, 117, 117, 127, 127, 130, 130, 134, 134, 143, 143, 144, 144, 147, 147, 156, 156, 157, 157, 168, 168, 174, 174, 187, 187, 193, 193, 204, 204, 206, 206, 209, 209, 220, 220, 223, 223, 233, 233, 235, 235, 245, 245, 248, 248, 264, 264, 265, 265, 290, 290, 295, 295, 314, 314, 321, 321, 325, 325, 335, 335, 360, 360, 371, 371, 382, 382, 382, 382, 408, 408, 409, 409, 419, 419, 423, 423, 445, 445, 448, 448, 463, 463, 479, 479, 521, 521, 528, 528, 665, 665, 688, 688, 697, 697, 718, 718, 745, 745, 749, 749, 778, 778, 788, 788, 796, 796, 809, 809, 829, 829, 847, 847, 867, 867, 875, 875], "M": [64, 64, 70, 70, 91, 91, 99, 99, 103, 103, 106, 106, 108, 108, 122, 122, 127, 127, 128, 128, 132, 132, 133, 133, 140, 140, 143, 143, 155, 155, 161, 161, 161, 161, 176, 176, 179, 179, 184, 184, 192, 192, 202, 202, 207, 207, 211, 211, 217, 217, 220, 220, 225, 225, 239, 239, 247, 247, 250, 250, 266, 266, 270, 270, 281, 281, 306, 306, 308, 308, 314, 314, 328, 328, 338, 338, 361, 361, 370, 370, 375, 375, 384, 384, 401, 401, 407, 407, 415, 415, 422, 422, 433, 433, 444, 444, 460, 460, 491, 491, 514, 514, 535, 535, 683, 683, 684, 684, 705, 705, 723, 723, 740, 740, 750, 750, 786, 786, 789, 789, 805, 805, 805, 805, 827, 827, 841, 841, 863, 863, 873, 873], "A": [78, 78, 78, 78, 88, 88, 88, 88, 102, 102, 102, 102, 113, 113, 113, 113, 127, 127, 127, 127, 132, 132, 132, 132, 143, 143, 143, 143, 155, 155, 155, 155, 167, 167, 167, 167, 183, 183, 183, 183, 201, 201, 201, 201, 212, 212, 212, 212, 216, 216, 216, 216, 232, 232, 232, 232, 247, 247, 247, 247, 268, 268, 268, 268, 291, 291, 291, 291, 316, 316, 316, 316, 329, 329, 329, 329, 369, 369, 369, 369, 379, 379, 379, 379, 404, 404, 404, 404, 420, 420, 420, 420, 437, 437, 437, 437, 473, 473, 473, 473, 527, 527, 527, 527, 684, 684, 684, 684, 713, 713, 713, 713, 744, 744, 744, 744, 791, 791, 791, 791, 803, 803, 803, 803, 835, 835, 835, 835, 868, 868, 868, 868]}, "dispersion_cm-1": {"(ζ, 0, 0)": {"ζ = 0": [0, 0, 0, 50, 52, 63, 64, 73, 74, 86, 88, 88, 98, 104, 104, 109, 109, 113, 114, "…", 859, 864, 865, 875, 877], "ζ = 1/4*": [27, 34, 59, 63, 68, 69, 70, 83, 85, 89, 93, 95, 100, 101, 104, "…", 861, 861, 865, 874, 876], "ζ = 1/2": [54, 54, 58, 58, 71, 71, 79, 79, 96, 96, 101, 101, 104, 104, 107, 107, 117, 117, 127, 127, 130, 130, 136, 136, 137, 137, 148, 148, 153, 153, "…", 812, 812, 826, 826, 853, 853, 863, 863, 875, 875]}, "(ζ, ζ, 0)": {"ζ = 0": [0, 0, 0, 50, 52, 63, 64, 73, 74, 86, 88, 88, 98, 104, 104, 109, 109, 113, 114, "…", 859, 864, 865, 875, 877], "ζ = 1/4*": [37, 54, 67, 68, 78, 82, 86, 88, 93, 94, 98, 99, 102, 103, 105, "…", 856, 862, 864, 873, 875], "ζ = 1/2": [64, 64, 70, 70, 91, 91, 99, 99, 103, 103, 106, 106, 108, 108, 122, 122, 127, 127, 128, 128, 132, 132, 133, 133, 139, 139, 143, 143, 155, 155, "…", 805, 805, 805, 805, 827, 827, 841, 841, 863, 863, 873, 873]}, "(0, 0, ζ)": {"ζ = 0": [0, 0, 0, 51, 52, 63, 64, 73, 73, 86, 88, 88, 98, 104, 104, 109, 109, 113, 114, 116, 119, "…", 834, 834, 834, 865, 875, 875, 880], "ζ = 1/4*": [16, 16, 42, 44, 45, 68, 70, 73, 75, 86, 87, 88, 95, 104, 105, "…", 836, 866, 871, 879, 881], "ζ = 1/2": [31, 31, 31, 31, 71, 71, 75, 75, 81, 81, 88, 88, 91, 91, 104, 104, 107, 107, 114, 114, 122, 122, 127, 127, 135, 135, 143, 143, 153, 153, "…", 808, 808, 827, 827, 836, 836, 868, 868, 881, 881]}}, "density_of_states": {"bin_width_cm-1": 50, "percent_of_modes": [1, 8, 13, 10, 12, 7, 6, 6, 8, 4, 3, 0, 0, 4, 4, 5, 5, 3]}, "mean_frequency_cm-1": 363, "mean_frequency_by_element_cm-1": {"Gd": 140, "Ge": 301, "O": 445}, "debye_temperature_of_the_mean_frequency_K": 697, "widest_gap_cm-1": 126, "branch_groups": [{"branches": 100, "range_cm-1": [0, 494], "kinetic_energy_percent": {"O": 56, "Gd": 24, "Ge": 20}}, {"branches": 4, "range_cm-1": [507, 535], "kinetic_energy_percent": {"O": 76, "Ge": 23}}, {"branches": 8, "range_cm-1": [661, 724], "kinetic_energy_percent": {"O": 87, "Ge": 12}}, {"branches": 20, "range_cm-1": [731, 881], "kinetic_energy_percent": {"O": 90}}], "zero_point_energy_meV_per_atom": 67.5, "vibrational_free_energy_meV_per_atom": {"50 K": 67, "100 K": 65, "200 K": 55, "298 K": 37, "600 K": -53, "1000 K": -228}, "vibrational_entropy_J_per_K_mol_atoms": {"50 K": 1.5, "100 K": 5.6, "200 K": 14.0, "298 K": 20.9, "600 K": 35.7, "1000 K": 47.7}, "isochoric_heat_capacity_J_per_K_mol_atoms": {"50 K": 3.4, "100 K": 8.8, "200 K": 15.4, "298 K": 18.9, "600 K": 22.9, "1000 K": 24.2}, "isochoric_specific_heat_at_298_K_J_per_g_K": 0.363, "mean_on_site_force_constant_N_per_m": {"Gd": 231, "Ge": 569, "O": 242}, "rms_displacement_along_one_axis_at_298_K_Å": {"Gd": 0.069, "Ge": 0.067, "O": 0.093}, "rms_displacement_along_one_axis_at_0_K_Å": {"Gd": 0.031, "Ge": 0.035, "O": 0.059}, "rms_displacement_by_axis_at_298_K_Å": {"Gd": {"c": 0.069, "perpendicular to c": 0.068}, "Ge": {"c": 0.071, "perpendicular to c": 0.064}, "O": {"c": 0.093, "perpendicular to c": 0.094}}}, "ground_state": {"method": "r²SCAN", "program": "dft", "energy_above_hull_meV_per_atom": 0, "magnetic_order": "antiferromagnetic", "kind_of_order_is_decided_in_this_method": false}, "notes_on_the_results": {"notes": ["The zone's boundary is listed only where a wave doubles the cell. The softest mode there has 57% of its kinetic energy on Gd, 24% on Ge and 18% on O, and moves the atoms mostly perpendicular to c.", "The forces are those of its calculated antiferromagnetic order at 0 K.", "The remaining notes are on the crystal's structure and ground state.", "The magnetic order is undecided, since the lowest states are too close to rank with confidence."]}, "run_times": {"this_property": ["r²SCAN single point, 153 runs (spin-polarised): from 66 s (44 atoms, 32 k-points) to 6.3 min (88 atoms, 16 k-points) on 16 vCPUs, summing to 7.0 h.", "PBEsol single point (44 atoms, 16 k-points, spin-polarised): 60 s on 4 vCPUs (AMD EPYC).", "PBEsol single point (44 atoms, 64 k-points, spin-polarised): 51 s on 16 vCPUs (AMD EPYC).", "PBEsol relaxation (44 atoms, 16 k-points, spin-polarised, 6 steps): 41 s on 16 vCPUs (AMD EPYC).", "PBEsol single point with band energies, 2 runs (44 atoms, 64 k-points, spin-polarised): 75 s (bands at 4 k-points) and 3.1 min (bands at 41 k-points) on 16 vCPUs (AMD EPYC).", "PBEsol DFPT permittivity and Born charges with their ground state (44 atoms, 16 k-points, 72-point k-mesh for the field's response in a reduced basis, spin-polarised): 18 min on 16 vCPUs (AMD EPYC).", "phonopy, phonon spectrum and thermal properties from given force constants (44 atoms): 6 s on 4 vCPUs (AMD EPYC).", "phonopy, phonon density of states from given force constants (44 atoms): 3 s on 4 vCPUs (AMD EPYC).", "phonopy, phonon dispersion from given force constants (44 atoms): 2 s on 4 vCPUs (AMD EPYC).", "Together these used 119 vCPU-hours."]}}